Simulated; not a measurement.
{"formula": "C6H10Cl2N2O", "space_group": "P-1", "property": "refractive index and optical absorption", "method": {"name": "r²SCAN+rVV10 by independent particles, moved to HSE06's gap, without excitons, local fields, phonons or spin–orbit coupling", "program": "dft", "known_error": "In our tests on three crystals of molecules or rare-gas atoms the refractive index was 6 to 9% too high, partly because their relaxed cells are denser than the measured ones."}, "notes": ["Local fields, which are strong in a molecule or a molecular ion, would lower the index most along its bonds, and can halve the birefringence, though they hardly changed a carbonate's.", "The onsets rest on HSE06's gap, which is too narrow in such crystals, and leave out excitons, which lower a real edge and so take back much of that error, or reverse it. In our two tests, that gap lay 0.3 and 0.4 eV above the measured edge of absorption.", "Coordinates of k are in the reciprocal axes of the conventional cell.", "The remaining notes are on the crystal's structure and ground state.", "In a crystal of molecules, the gap in r²SCAN+rVV10 was typically 35 to 45% narrower than by G₀W₀ in our tests."], "structure": {"cell": {"a": 4.825, "b": 7.841, "c": 11.904, "alpha": 71.62, "beta": 79.31, "gamma": 73.58}, "sites": [["C", "2i", 0.0117, 0.338, 0.2542], ["C", "2i", 0.0453, 0.4795, 0.1506], ["C", "2i", 0.1787, 0.3631, 0.8772], ["C", "2i", 0.2519, 0.6431, 0.6737], ["C", "2i", 0.4341, 0.3459, 0.8014], ["C", "2i", 0.4755, 0.4859, 0.6992], ["H", "2i", 0.1516, 0.2534, 0.9578], ["H", "2i", 0.1412, 0.808, 0.5082], ["H", "2i", 0.1653, 0.8301, 0.233], ["H", "2i", 0.2463, 0.4654, 0.0921], ["H", "2i", 0.2312, 0.9212, 0.5906], ["H", "2i", 0.2697, 0.8437, 0.087], ["H", "2i", 0.3229, 0.5268, 0.3592], ["H", "2i", 0.387, 0.1764, 0.2281], ["H", "2i", 0.4306, 0.937, 0.1558], ["H", "2i", 0.4914, 0.7788, 0.5251], ["O", "2i", 0.2189, 0.1823, 0.2906], ["N", "2i", 0.2824, 0.7961, 0.5691], ["N", "2i", 0.3408, 0.825, 0.1685], ["Cl", "2i", 0.1379, 0.2041, 0.5983], ["Cl", "2i", 0.2917, 0.8727, 0.8997]], "relaxed_in": "r²SCAN+rVV10", "starting_structure": "a measured one from the Crystallography Open Database"}, "values": {"refractive_index_at_long_wavelengths": 1.76, "electronic_permittivity": 3.08, "refractive_index_at_589_nm": 1.79, "refractive_index_at_589_nm_by_polarisation": {"at 40° from c": 1.6, "at 50° from c": 1.86, "at 47° from a": 1.89}, "birefringence_at_long_wavelengths": 0.26, "birefringence_at_589_nm": 0.291, "abbe_number": 28, "onset_of_direct_absorption_at_1_per_μm_eV": 4.62, "onset_above_band_gap_eV": 0.03, "onset_of_direct_absorption_at_10_per_μm_eV": 4.68, "direct_absorption_at_589_nm_per_μm": 0, "efficiency_of_an_ideal_solar_cell_0.5_μm_thick_by_direct_absorption_percent": 0.0}, "ground_state": {"method": "r²SCAN+rVV10", "program": "dft", "energy_above_hull_meV_per_atom": 164, "magnetic_order": "none"}, "notes_on_the_results": {"notes": ["Every transition is moved up by 0.82 eV, which makes the least direct gap 4.62 eV, as in HSE06. The band gap in HSE06 is 4.58 eV, and without phonons nothing is absorbed between the two.", "The transition across r²SCAN+rVV10's least direct gap, at the zone-boundary point k = (0.5, 0, 0.5), is allowed: its Kane energy 2|p|²/m is 1.10 eV, as a mean over polarisations.", "Some polarisation reaches 1 per μm at 4.62 eV, and at 5.21 eV all of them do, a spread of 0.59 eV. The first polarisation lies at 36° from a and the last at 28° from b, 90° apart.", "Up to 12 eV, the mean ε₂, smoothed by 0.1 eV, has peaks of 4.3 at 5.7 eV, 2.4 at 6.3 eV and 3.1 at 10.8 eV."]}, "run_times": {"this_property": ["HSE06 single point with band energies (42 atoms, 16 k-points, bands at 4 k-points): 32 s on 16 vCPUs (AMD EPYC).", "r²SCAN+rVV10 single point with independent-particle optics (42 atoms, 48 k-points, 12-point k-mesh for the optics, 164 bands, k·p interpolation between the k-points): 47 s on 16 vCPUs (Intel Xeon).", "r²SCAN+rVV10 single point with independent-particle optics (42 atoms, 48 k-points, 1 k-point for the optics, 64 empty bands): 26 s on 16 vCPUs (AMD EPYC).", "Together these used 28 vCPU-minutes."]}}